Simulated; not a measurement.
{"subject": "A step of wet etching: the Zr–O bond of ZrF₃–OSi(OH)₃, attacked in water by H₃PO₄, with 3 further water molecules", "context": "The cluster is a free molecule that stands for one site of a silicate of Zr, with no lattice to hold it. A metal starts with at most four neighbours here, fewer than it has in many solids, and so may react far more easily than its film. Its levels include its uptake of water, which is taken to be fast, so they aren't like for like with a nonmetal's. It can take up only the case's own few waters, which it shares with any second metal, so it may still have too few. The etchant is met in hot phosphoric acid. Clusters and etchants are crossed systematically, so this needn't be a workable etch, and one step's rate isn't a film's etch rate.", "cluster_smiles": "O[Si](O)(O)[O:2][Zr:1]([F])([F])[F]", "etchant_smiles": "[OH:3]P(O)(O)=O", "numbered_atoms": "1 is the centre, 2 leaves it, and 3 or an atom like it attacks. Protons on N, O, S and halogens are free to move, so the names are of the starting forms.", "total_charge": 0, "method": {"search": "A learned potential (OrbMol-v2), with a correction for the solvent that we fitted to DFT, searched at random for the complexes, intermediates and saddles, with protons passing directly or by way of the other molecules. It kept only paths on which the named etchant breaks the named bond, though a water may bind the centre too, and which leave the cluster's other bonds whole. So an attack by another of the molecules, on another bond or on a capping group may be faster. It also left out structures with a further bridge to a metal, which can be much lower. Most of that search ran on a quicker network that we taught to copy the potential, which then refined the lowest. A second search tried more of the waters on each metal, and other ways of sharing them and their protons, at the minima and saddles of the likelier paths, and a third did so again at those that then seemed to decide the barrier. DFT converged those that seemed clearly lower, and ωB97M-V chose among them. B3LYP-D4 binds each of a metal's ligands about 10 kJ/mol more weakly than ωB97M-V. That, and its liking for H₃O⁺, were then allowed for in choosing those forms, the paths and the side wells. All structures are closed shells, so no path by way of radicals, or of the solid's own electrons and holes, was searched.", "structures_and_vibrations": "B3LYP-D4 in PySCF, in a C-PCM continuum of water with SMD's radii (but at least 2 Å for metals), then converged the lowest candidates, followed each saddle downhill to both its ends by relaxations in short steps, and gave the vibrations, by differences of its forces. Its basis is def2-SVP on H to F, and def2-TZVP on heavier atoms without the main groups' f functions, with diffuse functions on N, chalcogens and halogens. Every structure, vibration and energy here is from DFT or beyond. ", "energies": "Final energies are single points by PySCF, in the def2-TZVPD basis with density fitting, in SMD's continuum of water at 25 °C, with SMD18's radii for Br and I and at least 2 Å for each metal. Elements past Kr have def2's scalar-relativistic core potentials, and there is no other relativity, no spin–orbit coupling and no counterpoise correction. The second continuum is C-PCM, with 1.2 times the van der Waals radii (1.32 Å for H, and at least 2.4 Å for metals) and no surface tensions. The values in a vacuum are on the same structures. There most ions with two or more negative charges don't bind their last electrons, which only the basis holds in. CCSD(T) is a composite estimate of its basis limit in a vacuum, with ωB97M-V's solvation energy added: Hartree–Fock in quadruple zeta, MP2's correlation extrapolated from triple and quadruple zeta (both by PySCF), and Psi4's DLPNO-CCSD(T) less its local MP2 in triple zeta, with its normal cut-offs, but for a tight one on pairs and looser ones on triples. The bases are jun-cc-pV(n+d)Z for H, B to F and Al to Cl, cc-pwCVnZ for the d block, and aug-cc-pwCVnZ less its highest diffuse shell for the heavier p block, with core potentials from Cu on. The d block's outer cores and the heavier p block's d shells are correlated, and other cores are frozen. On 14 small reactions of ours, the local approximation was 0.014 eV (0.6% of their mean size) from canonical CCSD(T) on average, and at most 0.04 eV (3%), and bound every complex a little too weakly.", "charges_and_bond_orders": "Charges, Wiberg's bond orders (both in intrinsic atomic orbitals) and frontier levels are ωB97M-V's in SMD. Atoms are numbered by their lines in that point's own structure, and angles are in degrees.", "free_energies": "A free energy adds to each method's energy the zero-point and thermal terms of a rigid rotor and harmonic oscillator, with Grimme's free-rotor entropy for soft modes, at 1 mol/L. Each state is the lowest arrangement that was found for it, with no symmetry number or entropy of conformers, so values are for one bond. Changes of conformer and of hydrogen bonds, the moves of protons away from an intermediate's centre or within the reactants' and products' complexes, and a metal's uptake of water are all taken to be fast.", "barriers_and_rates": "The barrier is the largest rise in free energy along the path, from the separate reactants, their complex, or any intermediate that is reached before that rise's top. B3LYP-D4, with estimated thermal terms, judges which minima off the path are so reached. But where such a minimum seemed deep enough to raise the barrier, and its way in lay within about 30 kJ/mol of that top, ωB97M-V at 25 °C settles it for all methods. Every method's barrier is along the path that is lowest by ωB97M-V, which needn't be its own lowest. Rates are Eyring's, with no tunnelling or recrossing. The continuum is that of pure water at 25 °C at every temperature, which is a rough stand-in for a hot or concentrated bath, and its own entropy is counted in the energy. Bringing molecules together costs a gas's entropy here, so a barrier from the separate reactants probably grows too fast with temperature, by roughly 15 kJ/mol in 100 K, and these rates give no reliable activation energy."}, "known_errors": "These calculations missed their check against measurements, in every method. On 31 measured rates of molecules in water, ωB97M-V's barriers are 13 kJ/mol (17%) off on average, which is over a hundredfold in rate. It orders 49 of 53 clearly different pairs of molecules' rates rightly, but its differences are about as far off as the measured ones are large. Against 19 etch rates of Si, Ge and their compounds, each taken as one site's barrier, it's 27 kJ/mol (30%) off, and orders only 16 of 21 clear pairs rightly, so it doesn't predict selectivities. Its 22 activation energies are 30 kJ/mol (51%) too low on average. No molecule tested an oxidation, fluoride's attack on Si, or any bond of Si or Ge but Si–O, and nothing tested HfO₂, ZrO₂, a low-k film or any III–V compound but AlN. For metals, ωB97M-V's barriers are 15 kJ/mol (29%) too low on average for eight exchanges on dissolved Al and Ga. Against nine etch rates of metals' oxides they are 44 (54%) too low, and order only 8 of 14 clear pairs rightly. In our own tests, three new searches in place of the one, with an earlier and less thorough way of following them up, moved 102 barriers by 4 kJ/mol (6%) on average, 13 of them by over 10, and by at most 26. Converging and vibrating the structures again in a triple-zeta basis on every atom moved 21 smaller cases' barriers by 1.2 kJ/mol (1.4%) on average, and by at most 4. The forces leave out the grid's response. Adding it, on a finer grid, moved 34 structures' free energies by 0.3 kJ/mol on average (0.4% of a typical barrier), and by at most 3.", "separate_reactants": {"about": "The zero of every level is the cluster alone at 1 mol/L, and the etchant together with its waters at 1 mol/L, each in the continuum. Its metal has taken up no more water there, so the other levels include any that it then binds.", "cluster": {"centre": "Zr6", "centre's_charge": 2.07, "centre's_neighbours": [{"atoms": "Zr6–O5", "group": "O(Si), which leaves", "length_ang": 1.943, "bond_order": 0.9, "charge": -0.92, "hydrogen_bonds_accepted": 0}, {"atoms": "Zr6–F7", "group": "F", "length_ang": 1.943, "bond_order": 0.76, "charge": -0.54, "hydrogen_bonds_accepted": 0, "angle_from_the_leaving_atom": 109}, {"atoms": "Zr6–F8", "group": "F", "length_ang": 1.942, "bond_order": 0.76, "charge": -0.54, "hydrogen_bonds_accepted": 0, "angle_from_the_leaving_atom": 109}, {"atoms": "Zr6–F9", "group": "F", "length_ang": 1.942, "bond_order": 0.76, "charge": -0.54, "hydrogen_bonds_accepted": 0, "angle_from_the_leaving_atom": 109}], "highest_filled_eV": -11.41, "lowest_empty_eV": 0.428}, "etchant_with_its_waters": {"molecules": "H₃PO₄ + 3 H₂O", "highest_filled_eV": -11.023, "imaginary_modes_counted_as_real_per_cm": ["14i"]}}, "mechanism": "binding first: the metal takes a new group, beside its waters or in place of one, and the bond breaks afterwards", "lowest_path_found": [{"point": "the reactants' complex", "molecules": "SiZrH₇O₆F₃ + H₃PO₄ + H₂O", "free_energy_at_25_C_kJ_per_mol": {"ωB97M-V": -69.2, "PBE0-D3(BJ)": -57.8, "r²SCAN-D4": -68.6, "LC-ωPBE-D3(BJ)": -62.6, "ωB97M-V in C-PCM": -104.5}, "energy_without_thermal_terms_by_ωB97M-V_kJ_per_mol": -143.5, "centre": "Zr6", "centre's_charge": 1.87, "centre's_neighbours": [{"atoms": "Zr6–O5", "group": "O(Si), which leaves", "length_ang": 1.987, "bond_order": 0.82, "charge": -0.93, "hydrogen_bonds_accepted": 0}, {"atoms": "Zr6–F7", "group": "F", "length_ang": 2.054, "bond_order": 0.53, "charge": -0.58, "hydrogen_bonds_accepted": 1, "angle_from_the_leaving_atom": 95}, {"atoms": "Zr6–F8", "group": "F", "length_ang": 1.986, "bond_order": 0.68, "charge": -0.58, "hydrogen_bonds_accepted": 0, "angle_from_the_leaving_atom": 99}, {"atoms": "Zr6–F9", "group": "F", "length_ang": 1.974, "bond_order": 0.72, "charge": -0.56, "hydrogen_bonds_accepted": 0, "angle_from_the_leaving_atom": 101}, {"atoms": "Zr6–O15", "group": "OH₂", "length_ang": 2.297, "bond_order": 0.32, "charge": -0.72, "hydrogen_bonds_accepted": 0, "angle_from_the_leaving_atom": 170}, {"atoms": "Zr6–O16", "group": "OH₂", "length_ang": 2.257, "bond_order": 0.36, "charge": -0.73, "hydrogen_bonds_accepted": 0, "angle_from_the_leaving_atom": 89}]}, {"point": "saddle 1", "what": "Between the two ends of its descents, Zr6–O14 forms.", "unstable_mode_per_cm": "65i", "that_mode_mostly_changes": ["Zr6–O14"], "free_energy_at_25_C_kJ_per_mol": {"ωB97M-V": -43.3, "PBE0-D3(BJ)": -28.5, "r²SCAN-D4": -43.5, "LC-ωPBE-D3(BJ)": -34.4, "ωB97M-V in C-PCM": -87.3}, "energy_without_thermal_terms_by_ωB97M-V_kJ_per_mol": -118.8, "centre": "Zr6", "centre's_charge": 1.87, "centre's_neighbours": [{"atoms": "Zr6–O5", "group": "O(Si), which leaves", "length_ang": 2.027, "bond_order": 0.69, "charge": -0.97, "hydrogen_bonds_accepted": 0}, {"atoms": "Zr6–F7", "group": "F", "length_ang": 1.972, "bond_order": 0.72, "charge": -0.56, "hydrogen_bonds_accepted": 0, "angle_from_the_leaving_atom": 105}, {"atoms": "Zr6–F8", "group": "F", "length_ang": 2.034, "bond_order": 0.58, "charge": -0.56, "hydrogen_bonds_accepted": 1, "angle_from_the_leaving_atom": 88}, {"atoms": "Zr6–F9", "group": "F", "length_ang": 1.993, "bond_order": 0.67, "charge": -0.58, "hydrogen_bonds_accepted": 0, "angle_from_the_leaving_atom": 159}, {"atoms": "Zr6–O14", "group": "O(P)", "length_ang": 3.074, "bond_order": 0.08, "charge": -1.03, "hydrogen_bonds_accepted": 1, "angle_from_the_leaving_atom": 80}, {"atoms": "Zr6–O15", "group": "OH₂", "length_ang": 2.282, "bond_order": 0.33, "charge": -0.73, "hydrogen_bonds_accepted": 0, "angle_from_the_leaving_atom": 85}, {"atoms": "Zr6–O17", "group": "OH₂", "length_ang": 2.273, "bond_order": 0.35, "charge": -0.71, "hydrogen_bonds_accepted": 0, "angle_from_the_leaving_atom": 90}], "other_imaginary_modes_counted_as_real_per_cm": ["18i"]}, {"point": "intermediate 1", "what": "an intermediate with the bond whole, and a new group other than water on the metal", "molecules": "SiZrH₈PO₉F₃ + 2 H₂O", "free_energy_at_25_C_kJ_per_mol": {"ωB97M-V": -88.0, "PBE0-D3(BJ)": -80.1, "r²SCAN-D4": -91.0, "LC-ωPBE-D3(BJ)": -84.5, "ωB97M-V in C-PCM": -132.6}, "energy_without_thermal_terms_by_ωB97M-V_kJ_per_mol": -160.9, "centre": "Zr6", "centre's_charge": 1.85, "centre's_neighbours": [{"atoms": "Zr6–O5", "group": "O(Si), which leaves", "length_ang": 2.048, "bond_order": 0.68, "charge": -0.98, "hydrogen_bonds_accepted": 0}, {"atoms": "Zr6–F7", "group": "F", "length_ang": 1.978, "bond_order": 0.7, "charge": -0.57, "hydrogen_bonds_accepted": 0, "angle_from_the_leaving_atom": 94}, {"atoms": "Zr6–F8", "group": "F", "length_ang": 2.044, "bond_order": 0.56, "charge": -0.59, "hydrogen_bonds_accepted": 1, "angle_from_the_leaving_atom": 167}, {"atoms": "Zr6–F9", "group": "F", "length_ang": 1.979, "bond_order": 0.69, "charge": -0.57, "hydrogen_bonds_accepted": 0, "angle_from_the_leaving_atom": 98}, {"atoms": "Zr6–O14", "group": "O(P)", "length_ang": 2.126, "bond_order": 0.48, "charge": -0.95, "hydrogen_bonds_accepted": 0, "angle_from_the_leaving_atom": 84}, {"atoms": "Zr6–O15", "group": "OH₂", "length_ang": 2.277, "bond_order": 0.33, "charge": -0.72, "hydrogen_bonds_accepted": 0, "angle_from_the_leaving_atom": 90}]}, {"point": "saddle 2", "what": "Between the two ends of its descents, H22 moves from O12 to O5.", "unstable_mode_per_cm": "728i", "that_mode_mostly_changes": ["O12–H22", "O5–H22"], "free_energy_at_25_C_kJ_per_mol": {"ωB97M-V": -76.0, "PBE0-D3(BJ)": -70.3, "r²SCAN-D4": -83.8, "LC-ωPBE-D3(BJ)": -75.2, "ωB97M-V in C-PCM": -114.6}, "energy_without_thermal_terms_by_ωB97M-V_kJ_per_mol": -137.9, "centre": "Zr6", "centre's_charge": 1.89, "centre's_neighbours": [{"atoms": "Zr6–O5", "group": "OH(Si), which leaves", "length_ang": 2.23, "bond_order": 0.39, "charge": -0.93, "hydrogen_bonds_accepted": 0}, {"atoms": "Zr6–F7", "group": "F", "length_ang": 2.002, "bond_order": 0.63, "charge": -0.56, "hydrogen_bonds_accepted": 1, "angle_from_the_leaving_atom": 84}, {"atoms": "Zr6–F8", "group": "F", "length_ang": 1.964, "bond_order": 0.73, "charge": -0.55, "hydrogen_bonds_accepted": 0, "angle_from_the_leaving_atom": 92}, {"atoms": "Zr6–F9", "group": "F", "length_ang": 1.967, "bond_order": 0.73, "charge": -0.55, "hydrogen_bonds_accepted": 0, "angle_from_the_leaving_atom": 172}, {"atoms": "Zr6–O14", "group": "O(P)", "length_ang": 2.103, "bond_order": 0.56, "charge": -0.95, "hydrogen_bonds_accepted": 0, "angle_from_the_leaving_atom": 82}, {"atoms": "Zr6–O17", "group": "OH₂", "length_ang": 2.259, "bond_order": 0.34, "charge": -0.72, "hydrogen_bonds_accepted": 0, "angle_from_the_leaving_atom": 85}], "other_changing_bonds": [{"atoms": "O5–H22", "length_ang": 1.197, "bond_order": 0.42}, {"atoms": "O12–H22", "length_ang": 1.223, "bond_order": 0.4}], "other_imaginary_modes_counted_as_real_per_cm": ["42i"]}, {"point": "intermediate 2", "what": "an intermediate with the bond whole, and a new group other than water on the metal", "molecules": "SiZrH₈PO₉F₃ + 2 H₂O", "free_energy_at_25_C_kJ_per_mol": {"ωB97M-V": -78.1, "PBE0-D3(BJ)": -66.0, "r²SCAN-D4": -77.9, "LC-ωPBE-D3(BJ)": -74.5, "ωB97M-V in C-PCM": -109.3}, "energy_without_thermal_terms_by_ωB97M-V_kJ_per_mol": -155.2, "centre": "Zr6", "centre's_charge": 1.89, "centre's_neighbours": [{"atoms": "Zr6–O5", "group": "OH(Si), which leaves", "length_ang": 2.317, "bond_order": 0.3, "charge": -0.86, "hydrogen_bonds_accepted": 0}, {"atoms": "Zr6–F7", "group": "F", "length_ang": 1.97, "bond_order": 0.7, "charge": -0.56, "hydrogen_bonds_accepted": 0, "angle_from_the_leaving_atom": 86}, {"atoms": "Zr6–F8", "group": "F", "length_ang": 1.966, "bond_order": 0.73, "charge": -0.55, "hydrogen_bonds_accepted": 0, "angle_from_the_leaving_atom": 85}, {"atoms": "Zr6–F9", "group": "F", "length_ang": 1.962, "bond_order": 0.74, "charge": -0.55, "hydrogen_bonds_accepted": 0, "angle_from_the_leaving_atom": 176}, {"atoms": "Zr6–O14", "group": "O(P)", "length_ang": 2.103, "bond_order": 0.56, "charge": -0.96, "hydrogen_bonds_accepted": 0, "angle_from_the_leaving_atom": 83}, {"atoms": "Zr6–O17", "group": "OH₂", "length_ang": 2.237, "bond_order": 0.38, "charge": -0.72, "hydrogen_bonds_accepted": 0, "angle_from_the_leaving_atom": 83}]}, {"point": "saddle 3", "what": "Between the two ends of its descents, Zr6–O5 breaks.", "unstable_mode_per_cm": "70i", "that_mode_mostly_changes": ["O5–Zr6"], "free_energy_at_25_C_kJ_per_mol": {"ωB97M-V": -61.5, "PBE0-D3(BJ)": -44.5, "r²SCAN-D4": -60.1, "LC-ωPBE-D3(BJ)": -53.5, "ωB97M-V in C-PCM": -98.3}, "energy_without_thermal_terms_by_ωB97M-V_kJ_per_mol": -136.6, "centre": "Zr6", "centre's_charge": 1.88, "centre's_neighbours": [{"atoms": "Zr6–O5", "group": "OH(Si), which leaves", "length_ang": 2.929, "bond_order": 0.09, "charge": -0.88, "hydrogen_bonds_accepted": 0}, {"atoms": "Zr6–F7", "group": "F", "length_ang": 1.981, "bond_order": 0.69, "charge": -0.57, "hydrogen_bonds_accepted": 0, "angle_from_the_leaving_atom": 139}, {"atoms": "Zr6–F8", "group": "F", "length_ang": 1.996, "bond_order": 0.65, "charge": -0.55, "hydrogen_bonds_accepted": 1, "angle_from_the_leaving_atom": 68}, {"atoms": "Zr6–F9", "group": "F", "length_ang": 1.968, "bond_order": 0.72, "charge": -0.56, "hydrogen_bonds_accepted": 0, "angle_from_the_leaving_atom": 66}, {"atoms": "Zr6–O14", "group": "O(P)", "length_ang": 2.069, "bond_order": 0.6, "charge": -0.95, "hydrogen_bonds_accepted": 0, "angle_from_the_leaving_atom": 68}, {"atoms": "Zr6–O15", "group": "OH₂", "length_ang": 2.303, "bond_order": 0.33, "charge": -0.72, "hydrogen_bonds_accepted": 0, "angle_from_the_leaving_atom": 131}, {"atoms": "Zr6–O17", "group": "OH₂", "length_ang": 2.265, "bond_order": 0.35, "charge": -0.71, "hydrogen_bonds_accepted": 0, "angle_from_the_leaving_atom": 126}]}, {"point": "the products' complex", "molecules": "ZrH₆PO₆F₃ + SiH₄O₄ + H₂O", "free_energy_at_25_C_kJ_per_mol": {"ωB97M-V": -82.7, "PBE0-D3(BJ)": -74.8, "r²SCAN-D4": -86.2, "LC-ωPBE-D3(BJ)": -80.4, "ωB97M-V in C-PCM": -118.1}, "energy_without_thermal_terms_by_ωB97M-V_kJ_per_mol": -154.5, "centre": "Zr6", "centre's_charge": 1.9, "centre's_neighbours": [{"atoms": "Zr6–O5", "group": "OH(Si), which leaves", "length_ang": 4.319, "bond_order": 0, "charge": -0.87, "hydrogen_bonds_accepted": 1}, {"atoms": "Zr6–F7", "group": "F", "length_ang": 1.977, "bond_order": 0.7, "charge": -0.57, "hydrogen_bonds_accepted": 0}, {"atoms": "Zr6–F8", "group": "F", "length_ang": 1.995, "bond_order": 0.66, "charge": -0.55, "hydrogen_bonds_accepted": 1}, {"atoms": "Zr6–F9", "group": "F", "length_ang": 1.963, "bond_order": 0.74, "charge": -0.55, "hydrogen_bonds_accepted": 0}, {"atoms": "Zr6–O14", "group": "O(P)", "length_ang": 2.092, "bond_order": 0.57, "charge": -0.96, "hydrogen_bonds_accepted": 0}, {"atoms": "Zr6–O15", "group": "OH₂", "length_ang": 2.239, "bond_order": 0.37, "charge": -0.71, "hydrogen_bonds_accepted": 0}, {"atoms": "Zr6–O16", "group": "OH₂", "length_ang": 2.241, "bond_order": 0.37, "charge": -0.71, "hydrogen_bonds_accepted": 0}]}], "barrier": {"at_25_C_kJ_per_mol": {"ωB97M-V": 26.5, "PBE0-D3(BJ)": 35.6, "r²SCAN-D4": 30.9, "LC-ωPBE-D3(BJ)": 31.1, "ωB97M-V in C-PCM": 34.3}, "range_over_the_methods_kJ_per_mol": 9.1, "that_range_as_percent_of_ωB97M-V's_barrier": 34, "by_ωB97M-V_it_runs": "from intermediate 1 to saddle 3", "its_parts_by_ωB97M-V_kJ_per_mol": {"energy_in_a_vacuum": 63.5, "the_continuum": -39.3, "zero_point_energy": 1.5, "thermal_enthalpy": -0.2, "minus_T_times_entropy": 0.9}, "the_same_rise_by_the_structures'_B3LYP-D4_kJ_per_mol": 40.0}, "rates": [{"celsius": 25, "barrier_by_ωB97M-V_kJ_per_mol": 26.5, "log10_of_the_rate_per_second_with_1_mol_per_L_of_etchant": {"ωB97M-V": 8.2, "PBE0-D3(BJ)": 6.6, "r²SCAN-D4": 7.4, "LC-ωPBE-D3(BJ)": 7.4, "ωB97M-V in C-PCM": 6.8}}, {"celsius": 80, "barrier_by_ωB97M-V_kJ_per_mol": 26.6, "log10_of_the_rate_per_second_with_1_mol_per_L_of_etchant": {"ωB97M-V": 8.9, "PBE0-D3(BJ)": 7.6, "r²SCAN-D4": 8.3, "LC-ωPBE-D3(BJ)": 8.3, "ωB97M-V in C-PCM": 7.8}}, {"celsius": 160, "barrier_by_ωB97M-V_kJ_per_mol": 27.5, "log10_of_the_rate_per_second_with_1_mol_per_L_of_etchant": {"ωB97M-V": 9.6, "PBE0-D3(BJ)": 8.6, "r²SCAN-D4": 9.2, "LC-ωPBE-D3(BJ)": 9.2, "ωB97M-V in C-PCM": 8.8}}], "another_path": {"mechanism": "binding first: the metal takes a new group, beside its waters or in place of one, and the bond breaks afterwards", "points": ["the reactants' complex", {"point": "saddle 4", "what": "Between the two ends of its descents, Zr6–O12 forms.", "unstable_mode_per_cm": "51i", "that_mode_mostly_changes": ["Zr6–O12"], "free_energy_at_25_C_kJ_per_mol": {"ωB97M-V": -34.4, "PBE0-D3(BJ)": -21.6, "r²SCAN-D4": -35.8, "LC-ωPBE-D3(BJ)": -27.4, "ωB97M-V in C-PCM": -66.2}, "energy_without_thermal_terms_by_ωB97M-V_kJ_per_mol": -111.9, "centre": "Zr6", "centre's_charge": 1.89, "centre's_neighbours": [{"atoms": "Zr6–O5", "group": "O(Si), which leaves", "length_ang": 2.015, "bond_order": 0.72, "charge": -0.97, "hydrogen_bonds_accepted": 0}, {"atoms": "Zr6–F7", "group": "F", "length_ang": 1.975, "bond_order": 0.7, "charge": -0.57, "hydrogen_bonds_accepted": 0, "angle_from_the_leaving_atom": 98}, {"atoms": "Zr6–F8", "group": "F", "length_ang": 1.979, "bond_order": 0.69, "charge": -0.57, "hydrogen_bonds_accepted": 0, "angle_from_the_leaving_atom": 129}, {"atoms": "Zr6–F9", "group": "F", "length_ang": 2.042, "bond_order": 0.56, "charge": -0.56, "hydrogen_bonds_accepted": 1, "angle_from_the_leaving_atom": 132}, {"atoms": "Zr6–O12", "group": "OH(P)", "length_ang": 3.034, "bond_order": 0.07, "charge": -0.85, "hydrogen_bonds_accepted": 0, "angle_from_the_leaving_atom": 69}, {"atoms": "Zr6–O15", "group": "OH₂", "length_ang": 2.26, "bond_order": 0.36, "charge": -0.71, "hydrogen_bonds_accepted": 0, "angle_from_the_leaving_atom": 79}, {"atoms": "Zr6–O16", "group": "OH₂", "length_ang": 2.314, "bond_order": 0.32, "charge": -0.69, "hydrogen_bonds_accepted": 0, "angle_from_the_leaving_atom": 80}]}, {"point": "intermediate 3", "what": "an intermediate with the bond whole, and a new group other than water on the metal", "molecules": "SiZrH₈PO₉F₃ + 2 H₂O", "free_energy_at_25_C_kJ_per_mol": {"ωB97M-V": -48.5, "PBE0-D3(BJ)": -41.5, "r²SCAN-D4": -55.3, "LC-ωPBE-D3(BJ)": -45.3, "ωB97M-V in C-PCM": -83.9}, "energy_without_thermal_terms_by_ωB97M-V_kJ_per_mol": -120.5, "centre": "Zr6", "centre's_charge": 1.87, "centre's_neighbours": [{"atoms": "Zr6–O5", "group": "O(Si), which leaves", "length_ang": 2.002, "bond_order": 0.76, "charge": -0.95, "hydrogen_bonds_accepted": 0}, {"atoms": "Zr6–F7", "group": "F", "length_ang": 1.972, "bond_order": 0.71, "charge": -0.56, "hydrogen_bonds_accepted": 0, "angle_from_the_leaving_atom": 99}, {"atoms": "Zr6–F8", "group": "F", "length_ang": 1.962, "bond_order": 0.74, "charge": -0.55, "hydrogen_bonds_accepted": 0, "angle_from_the_leaving_atom": 97}, {"atoms": "Zr6–F9", "group": "F", "length_ang": 2.029, "bond_order": 0.59, "charge": -0.59, "hydrogen_bonds_accepted": 1, "angle_from_the_leaving_atom": 162}, {"atoms": "Zr6–O13", "group": "OH(P)", "length_ang": 2.356, "bond_order": 0.26, "charge": -0.85, "hydrogen_bonds_accepted": 0, "angle_from_the_leaving_atom": 88}, {"atoms": "Zr6–O15", "group": "OH₂", "length_ang": 2.254, "bond_order": 0.36, "charge": -0.72, "hydrogen_bonds_accepted": 0, "angle_from_the_leaving_atom": 84}]}, {"point": "saddle 5", "what": "Between the two ends of its descents, H23 moves from O13 to O16.", "unstable_mode_per_cm": "123i", "that_mode_mostly_changes": ["O16–H23", "O13–H23"], "free_energy_at_25_C_kJ_per_mol": {"ωB97M-V": -49.1, "PBE0-D3(BJ)": -42.8, "r²SCAN-D4": -56.9, "LC-ωPBE-D3(BJ)": -46.4, "ωB97M-V in C-PCM": -84.8}, "energy_without_thermal_terms_by_ωB97M-V_kJ_per_mol": -118.5, "note": "By ωB97M-V, with the thermal terms, it lies under a neighbouring minimum, and so is no barrier from that side.", "centre": "Zr6", "centre's_charge": 1.86, "centre's_neighbours": [{"atoms": "Zr6–O5", "group": "O(Si), which leaves", "length_ang": 2.001, "bond_order": 0.77, "charge": -0.95, "hydrogen_bonds_accepted": 0}, {"atoms": "Zr6–F7", "group": "F", "length_ang": 1.973, "bond_order": 0.71, "charge": -0.56, "hydrogen_bonds_accepted": 0, "angle_from_the_leaving_atom": 99}, {"atoms": "Zr6–F8", "group": "F", "length_ang": 1.965, "bond_order": 0.73, "charge": -0.55, "hydrogen_bonds_accepted": 0, "angle_from_the_leaving_atom": 98}, {"atoms": "Zr6–F9", "group": "F", "length_ang": 2.032, "bond_order": 0.58, "charge": -0.59, "hydrogen_bonds_accepted": 1, "angle_from_the_leaving_atom": 162}, {"atoms": "Zr6–O13", "group": "OH(P)", "length_ang": 2.343, "bond_order": 0.28, "charge": -0.86, "hydrogen_bonds_accepted": 0, "angle_from_the_leaving_atom": 87}, {"atoms": "Zr6–O15", "group": "OH₂", "length_ang": 2.25, "bond_order": 0.36, "charge": -0.72, "hydrogen_bonds_accepted": 0, "angle_from_the_leaving_atom": 85}], "other_changing_bonds": [{"atoms": "O13–H23", "length_ang": 1.122, "bond_order": 0.5}, {"atoms": "O16–H23", "length_ang": 1.315, "bond_order": 0.32}]}, "intermediate 1", "saddle 2", "intermediate 2", "saddle 3", "the products' complex"], "barrier_at_25_C_kJ_per_mol": {"ωB97M-V": 34.8, "PBE0-D3(BJ)": 36.2, "r²SCAN-D4": 32.7, "LC-ωPBE-D3(BJ)": 35.2, "ωB97M-V in C-PCM": 38.3}}, "net_reaction": {"about": "That bond's reaction with the neutral reagent, between separate molecules in the continuum with no explicit water, each at 1 mol/L but for water, which is pure. Against eight measured equilibria, ωB97M-V's net reactions are 28 kJ/mol (109%) too favourable for the four in which HF replaces a borate's OH, and 6 (47%) off on average for the rest.", "smiles": "O=P(O)(O)O + O[Si](O)(O)[O][Zr]([F])([F])[F] >> O=P(O)(O)[O][Zr]([F])([F])[F] + O[Si](O)(O)O", "free_energy_at_25_C_kJ_per_mol": {"ωB97M-V": -4.8, "PBE0-D3(BJ)": -5.0, "r²SCAN-D4": -4.1, "LC-ωPBE-D3(BJ)": -6.7, "CCSD(T)": -5.3, "ωB97M-V in C-PCM": 5.6}, "energy_without_thermal_terms_by_ωB97M-V_kJ_per_mol": -0.7}, "starts_in_the_search": 11161, "series": ["MF₃–OSi(OH)₃, in which what changes is the element M", "ZrF₃–OSi(OH)₃ with each etchant"], "structures_ang": {"the separate cluster": ["O -0.455 2.127 -0.465", "Si -0.181 0.593 -0.975", "O -1.455 -0.042 -1.780", "O 1.003 0.496 -2.099", "O 0.182 -0.232 0.372", "Zr 0.445 -1.350 1.939", "F 2.032 -2.439 1.675", "F 0.681 -0.204 3.490", "F -1.121 -2.474 2.174", "H -0.705 2.794 -1.123", "H -2.318 -0.069 -1.340", "H 1.893 0.799 -1.866"], "the reactants' complex": ["O 0.601 -3.043 0.250", "Si -0.990 -2.691 0.260", "O -1.397 -2.524 -1.348", "O -1.818 -3.913 0.958", "O -1.348 -1.337 1.054", "Zr -1.348 0.590 1.537", "F -1.344 1.258 -0.406", "F -1.079 0.406 3.496", "F -3.284 0.949 1.688", "O 0.501 1.032 -2.149", "P 1.254 -0.341 -2.189", "O 2.476 -0.096 -3.146", "O 0.360 -1.391 -2.933", "O 1.724 -0.802 -0.853", "O -0.974 2.826 1.909", "O 0.895 0.596 1.290", "O 1.598 3.227 1.196", "H 1.174 -2.336 -0.130", "H -2.299 -2.240 -1.568", "H -1.733 -4.807 0.596", "H -0.236 1.119 -1.468", "H 2.273 0.215 -4.047", "H -0.349 -1.837 -2.369", "H -0.066 3.154 1.682", "H -1.188 3.182 2.787", "H 1.252 0.076 0.521", "H 1.316 1.489 1.247", "H 2.236 3.628 1.808", "H 1.792 3.611 0.326"], "saddle 1": ["O -0.864 -1.855 1.956", "Si -0.566 -1.924 0.338", "O -0.147 -3.479 0.038", "O -1.931 -1.551 -0.530", "O 0.534 -0.835 -0.023", "Zr 1.978 0.581 -0.169", "F 3.666 -0.437 -0.213", "F 1.897 0.343 -2.187", "F 2.795 2.371 -0.480", "O -0.453 0.395 -3.215", "P -1.260 1.428 -2.345", "O -2.497 0.658 -1.778", "O -1.896 2.492 -3.321", "O -0.404 2.122 -1.351", "O 0.559 1.880 1.058", "O 0.138 0.330 3.228", "O 2.510 0.279 2.021", "H -1.473 -2.487 2.367", "H -0.044 -3.767 -0.882", "H -2.682 -2.165 -0.526", "H 0.504 0.320 -2.932", "H -2.287 -0.199 -1.282", "H -2.505 2.146 -3.998", "H -0.140 0.503 4.140", "H -0.148 2.104 0.410", "H 0.157 1.449 1.850", "H -0.319 -0.492 2.930", "H 1.749 0.228 2.659", "H 3.128 -0.437 2.236"], "intermediate 1": ["O 0.315 2.778 -0.701", "Si -0.380 1.853 -1.878", "O -0.951 2.761 -3.114", "O 0.881 0.996 -2.536", "O -1.493 0.942 -1.184", "Zr -1.902 -0.775 -0.143", "F -2.192 -1.864 -1.768", "F -1.869 -2.467 1.003", "F -3.813 -0.409 0.221", "O 2.180 -2.549 0.315", "P 1.694 -1.089 0.156", "O 2.474 -0.513 -1.069", "O 2.133 -0.332 1.448", "O 0.212 -0.982 -0.063", "O -1.590 0.349 1.813", "O 0.668 1.775 1.784", "O 0.351 -3.976 1.335", "H 0.978 3.437 -0.959", "H -1.808 3.203 -3.013", "H 0.735 0.540 -3.381", "H 1.475 -3.170 0.769", "H 1.917 0.082 -1.665", "H 1.628 0.535 1.622", "H 0.590 2.246 0.915", "H -2.330 0.836 2.208", "H 0.889 2.441 2.454", "H -0.781 0.926 1.893", "H -0.477 -3.444 1.253", "H 0.467 -4.130 2.286"], "saddle 2": ["O -3.694 0.391 -0.856", "Si -2.624 0.021 0.311", "O -2.165 -1.563 0.293", "O -3.372 0.365 1.722", "O -1.233 0.853 0.083", "Zr -0.252 1.915 -1.615", "F -2.120 2.043 -2.322", "F -0.293 3.630 -0.657", "F 0.643 2.617 -3.220", "O 3.102 0.945 1.200", "P 1.836 0.335 0.548", "O 0.639 0.290 1.497", "O 2.245 -1.116 0.110", "O 1.482 1.182 -0.677", "O 4.075 -0.093 3.323", "O 0.138 -2.193 -1.033", "O -0.242 -0.101 -2.634", "H -3.358 0.975 -1.567", "H -2.798 -2.254 0.542", "H -3.000 0.026 2.551", "H 3.471 0.498 2.049", "H -0.365 0.576 0.859", "H 1.479 -1.630 -0.300", "H 3.380 -0.332 3.959", "H 4.543 -0.925 3.140", "H -0.690 -2.115 -0.496", "H 0.158 -3.094 -1.391", "H -0.903 -0.312 -3.313", "H -0.083 -0.934 -2.106"], "intermediate 2": ["O -0.068 -2.509 1.606", "Si -0.763 -1.048 1.596", "O -1.314 -0.705 3.091", "O -2.034 -0.908 0.598", "O 0.394 0.088 1.158", "Zr 1.992 0.298 -0.505", "F 2.764 -1.356 0.237", "F 2.845 1.578 0.718", "F 3.256 0.494 -1.993", "O -1.100 2.494 -3.024", "P -0.900 1.763 -1.633", "O -1.589 0.436 -1.718", "O -1.542 2.749 -0.587", "O 0.598 1.646 -1.317", "O 0.526 -3.677 -0.792", "O -0.400 2.534 1.801", "O 0.664 -1.131 -1.599", "H 0.150 -2.976 0.763", "H -0.761 -0.905 3.862", "H -1.928 -0.415 -0.256", "H -0.706 3.382 -3.089", "H 0.152 1.013 1.465", "H -1.148 2.706 0.334", "H -0.150 -4.260 -1.174", "H 1.357 -4.177 -0.834", "H 0.316 3.177 1.941", "H -0.980 2.611 2.577", "H -0.236 -0.797 -1.829", "H 0.607 -2.103 -1.397"], "saddle 3": ["O -2.890 0.831 1.144", "Si -3.165 -0.071 -0.205", "O -4.673 0.336 -0.674", "O -3.007 -1.626 0.232", "O -2.057 0.159 -1.392", "Zr 0.596 -1.081 -1.342", "F 1.697 -2.308 -2.440", "F -0.870 -2.428 -1.204", "F 0.258 0.052 -2.915", "O 1.032 1.733 2.023", "P 0.541 0.240 1.857", "O 1.502 -0.765 2.403", "O -0.809 0.204 2.665", "O 0.219 0.023 0.366", "O 1.620 -2.364 0.273", "O 2.957 2.250 0.267", "O 2.567 0.027 -1.211", "H -3.177 1.758 1.178", "H -5.017 -0.004 -1.514", "H -2.281 -2.116 -0.209", "H 1.784 1.981 1.410", "H -1.966 1.022 -1.822", "H -1.612 0.508 2.151", "H 2.479 -2.761 0.064", "H 2.830 3.075 -0.231", "H 1.711 -1.898 1.151", "H 3.856 2.304 0.631", "H 2.709 0.857 -0.683", "H 3.166 0.061 -1.973"], "the products' complex": ["O 0.768 0.346 -2.951", "Si -0.270 -0.890 -2.916", "O -1.687 -0.325 -2.294", "O -0.367 -1.405 -4.457", "O 0.149 -2.120 -1.900", "Zr 0.249 -0.901 2.242", "F 1.569 -2.267 2.788", "F 0.889 0.410 3.604", "F -1.304 -1.544 3.254", "O 0.794 1.574 -0.596", "P -0.477 1.791 0.189", "O -0.542 3.177 0.908", "O -1.736 1.865 -0.755", "O -0.677 0.679 1.232", "O -0.534 -2.288 0.668", "O 1.819 -0.471 0.702", "O 0.500 3.114 3.267", "H 0.843 0.876 -2.112", "H -2.380 -0.945 -2.015", "H -0.839 -2.226 -4.664", "H 0.687 2.166 3.443", "H -0.112 3.191 1.838", "H -1.798 1.089 -1.379", "H -0.272 -2.230 -0.291", "H -1.432 -2.652 0.706", "H 1.588 0.273 0.073", "H 2.302 -1.157 0.214", "H 1.362 3.557 3.312", "H 0.907 -2.688 -2.114"], "saddle 4": ["O 0.105 3.050 2.060", "Si -0.144 1.526 1.522", "O -1.722 1.469 1.036", "O 0.156 0.430 2.719", "O 0.720 1.084 0.259", "Zr 1.224 0.539 -1.615", "F 0.064 1.799 -2.599", "F 3.016 0.140 -2.353", "F 0.457 -0.851 -2.899", "O -3.792 -1.582 -1.437", "P -2.367 -1.568 -1.048", "O -1.673 -0.148 -1.028", "O -2.208 -2.204 0.379", "O -1.446 -2.361 -2.052", "O 1.635 -1.376 -0.487", "O 2.445 2.497 -1.444", "O 0.112 -2.036 1.581", "H -0.674 -1.840 -2.416", "H -2.451 1.607 1.659", "H -0.190 0.582 3.613", "H 0.135 -1.240 2.167", "H -1.874 0.451 -0.252", "H -1.302 -2.157 0.822", "H 1.833 -2.177 -0.997", "H 1.080 -1.658 0.294", "H 2.139 3.144 -0.786", "H 3.404 2.407 -1.312", "H 0.944 3.268 2.493", "H 0.376 -2.796 2.123"], "intermediate 3": ["O -3.374 -0.135 -2.623", "Si -1.869 -0.321 -2.006", "O -1.519 -1.940 -1.832", "O -0.915 0.393 -3.114", "O -1.676 0.251 -0.519", "Zr -1.226 1.068 1.252", "F -2.097 -0.247 2.436", "F -2.642 2.425 1.274", "F -0.203 1.959 2.761", "O -0.223 -2.515 0.321", "P 1.072 -1.676 0.525", "O 1.978 -2.509 1.512", "O 0.623 -0.390 1.341", "O 1.833 -1.356 -0.703", "O 0.218 2.316 0.055", "O 2.261 0.898 2.653", "O 1.422 1.015 -1.895", "H -4.114 -0.585 -2.189", "H -1.449 -2.515 -2.609", "H -0.014 0.656 -2.801", "H -0.734 -2.352 -0.543", "H 1.569 -2.772 2.356", "H 1.408 0.103 1.901", "H 0.852 2.878 0.529", "H 0.718 1.882 -0.701", "H 1.591 1.520 3.007", "H 2.613 0.417 3.420", "H 2.211 1.382 -2.322", "H 1.688 0.150 -1.486"], "saddle 5": ["O -3.384 -0.398 -2.543", "Si -1.835 -0.411 -2.016", "O -1.438 -2.015 -1.852", "O -0.922 0.344 -3.136", "O -1.625 0.186 -0.541", "Zr -1.218 1.042 1.222", "F -2.092 -0.260 2.420", "F -2.674 2.360 1.214", "F -0.235 1.972 2.738", "O -0.087 -2.557 0.286", "P 1.145 -1.623 0.502", "O 2.119 -2.417 1.459", "O 0.628 -0.395 1.353", "O 1.864 -1.236 -0.732", "O 0.180 2.340 0.030", "O 2.032 0.626 3.053", "O 1.391 1.100 -1.944", "H -3.743 0.426 -2.906", "H -1.367 -2.589 -2.630", "H -0.036 0.664 -2.831", "H -0.613 -2.411 -0.568", "H 1.739 -2.731 2.299", "H 1.334 0.003 2.130", "H 0.796 2.925 0.498", "H 0.682 1.935 -0.742", "H 1.377 1.321 3.289", "H 2.133 0.068 3.843", "H 2.170 1.484 -2.373", "H 1.680 0.247 -1.522"]}, "run_times": ["search by a learned potential (OrbMol-v2) plus a model of solvation (29 atoms): 787 s on 32 vCPUs (AMD EPYC).", "convergence of saddles, with the descents to their ends, by B3LYP-D4 in C-PCM water, in PySCF, 10 runs (29 atoms): 712 to 3,870 s each on 16 vCPUs (AMD EPYC, Intel Xeon).", "relaxation of the lowest candidates by B3LYP-D4 in C-PCM water, in PySCF, 5 runs (29 atoms): 730 to 1,044 s each on 16 vCPUs (AMD EPYC, Intel Xeon).", "search by a learned potential (OrbMol-v2) plus a model of solvation, 6 runs (11 to 29 atoms): 101 to 3,341 s each on 16 vCPUs (AMD EPYC, Intel Xeon).", "vibrations by B3LYP-D4 in C-PCM water, in PySCF, 12 runs (29 atoms): 943 to 1,457 s each on 32 vCPUs (AMD EPYC, Intel Xeon).", "def2-TZVPD single points in PySCF, in four functionals in SMD water, and in ωB97M-V also in C-PCM and a vacuum, 15 runs (29 atoms): 1,165 to 1,526 s each on 8 vCPUs (AMD EPYC, Intel Xeon).", "relaxation of the lowest candidates by B3LYP-D4 in C-PCM water, in PySCF (12 atoms): 567 s on 8 vCPUs (Intel Xeon).", "vibrations by B3LYP-D4 in C-PCM water, in PySCF, 4 runs (11 to 17 atoms): 112 to 213 s each on 16 vCPUs (AMD EPYC).", "relaxation of the lowest candidates by B3LYP-D4 in C-PCM water, in PySCF, 5 runs (8 to 17 atoms): 57 to 967 s each on 4 vCPUs (AMD EPYC, Intel Xeon).", "def2-TZVPD single points in PySCF, in four functionals in SMD water, and in ωB97M-V also in C-PCM and a vacuum, 6 runs (8 to 17 atoms): 118 to 403 s each on 4 vCPUs (AMD EPYC, Intel Xeon).", "search by a learned potential (OrbMol-v2) plus a model of solvation, 2 runs (8 to 9 atoms): 161 to 208 s each on 4 vCPUs (AMD EPYC).", "vibrations by B3LYP-D4 in C-PCM water, in PySCF, 2 runs (8 to 9 atoms): 62 to 79 s each on 4 vCPUs (AMD EPYC)."]}